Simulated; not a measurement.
{"formula": "Ca6Ni2Ag", "space_group": "Immm", "property": "Bader charges", "method": {"name": "r²SCAN, with Bader's analysis of the density", "program": "our DFT code", "known_error": "In our tests on over 100 crystals, our DFT code's and VASP's mean charges of an element differed by 0.01 e in the median, and by about 0.3 e at most, in perchlorates, where our DFT code's match a calculation with all the electrons."}, "notes": ["Sites are numbered by element in the order of the structure's list, and are given only where an element's atoms differ by 0.05 e or more.", "A Bader charge is not an oxidation state: in a salt it's usually smaller, and in an alloy it also counts how the atoms share the space.", "Our own script averages the atoms' charges, and gives any maximum of the density on a bond between two like atoms of a non-metal or metalloid to those atoms.", "Electrons between the atoms, as in an electride, count as an atom's unless the density has a maximum there."], "values": {"mean_charges_e": {"Ca": 1.14, "Ni": -1.92, "Ag": -2.16}, "charges_of_unlike_sites_e": {"Ca1": 1.11, "Ca2": 1.14, "Ca3": 1.19, "Ni1": -1.85, "Ni2": -2.0}, "mean_basin_volumes_Å3": {"Ca": 18.8, "Ni": 36.0, "Ag": 54.0}, "electrons_outside_the_atoms_per_formula_unit": 0.86}, "structure": {"cell": {"a": 9.725, "b": 9.97, "c": 10.468}, "sites": [["Ca", "8l", 0, 0.2977, 0.2224], ["Ca", "8m", 0.1933, 0, 0.1764], ["Ca", "8n", 0.2927, 0.3189, 0], ["Ni", "4g", 0, 0.1168, 0], ["Ni", "4i", 0, 0, 0.3908], ["Ag", "2b", 0, 0.5, 0.5], ["Ag", "2d", 0.5, 0, 0.5]], "relaxed_in": "r²SCAN", "starting_structure": "a calculated one from the Alexandria database"}, "ground_state": {"method": "r²SCAN", "program": "our DFT code", "energy_above_hull_meV_per_atom": 54, "magnetic_order": "none"}, "notes_on_the_results": {"notes": ["The density has maxima away from the nuclei, whose 0.86 electrons per formula unit belong to no atom.", "The basins leave out 6% of the cell, where the density is under 0.001 electrons per bohr³ or belongs to no atom."]}, "run_times": {"this_property": ["Our DFT code, r²SCAN single point with Bader charges (18 atoms, 192 k-points): 56 s on 16 vCPUs (Intel Xeon)."]}}